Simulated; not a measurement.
{"formula": "KCN", "space_group": "Pmmn", "property": "relaxed structure and ground state", "method": {"name": "revPBE+D3", "program": "dft", "in_general": "The crystal is relaxed with density functional theory in a plane-wave PAW code, using revPBE+D3, with spin. That is revPBE, a GGA functional, with the D3(BJ) correction for dispersion forces. DFT starts from a learned potential's guess (PET-MAD or PET-OMat) where that lies near the starting structure, and from the starting structure too where the guess goes far. A few collinear magnetic orders are tried wherever a moment survives, and the relaxation keeps the starting symmetry unless such an order lowers it. All this is at 0 K, for perfectly ordered crystals, without zero-point energy, spin–orbit coupling or a Hubbard U.", "caveats": ["At room temperature it is cubic, with its CN ions oriented at random. This is the ordered orthorhombic form that it takes when cold."]}, "values": {"volume_Å3_per_atom": 23.34, "density_g_per_cm3": 1.54, "formation_energy_eV_per_atom": -0.311, "band_gap_eV": 5.31, "least_direct_gap_eV": 5.54, "magnetic_order": "none"}, "structure": {"origin_choice": 2, "cell": {"a": 4.216, "b": 6.206, "c": 5.352}, "sites": [["K", "2a", 0.25, 0.25, 0.2301], ["C", "2b", 0.25, 0.75, 0.359], ["N", "2b", 0.25, 0.75, 0.1386]], "relaxed_in": "revPBE+D3", "starting_structure": "a calculated one from the Materials Cloud three-dimensional crystals database, as copied in the data set Massive Atomic Diversity", "before_relaxation": {"space_group": "Pmmn", "origin_choice": 2, "cell": {"a": 4.145, "b": 6.061, "c": 5.267}, "sites": [["K", "2a", 0.25, 0.25, 0.2275], ["C", "2b", 0.25, 0.75, 0.3602], ["N", "2b", 0.25, 0.75, 0.1366]]}}, "notes_on_the_results": {"notes": ["Relaxed KCN: space group Pmmn, 6 atoms in the primitive cell, 23.34 Å³ per atom, 1.54 g/cm³", "Neighbours: K has 4 N (2 at 2.89 and 2 at 3.14 Å) and 4 C (2 at 3.05 and 2 at 3.18 Å) [2 more C at 3.79 Å]. C has 1 N at 1.18 Å and 4 K (2 at 3.05 and 2 at 3.18 Å). N has 1 C at 1.18 Å and 4 K (2 at 2.89 and 2 at 3.14 Å).", "Formation energy: −0.311 eV per atom, from bcc K (space group Im-3m), graphite (space group P6_3/mmc) and N₂ molecules.", "Magnetism: no moments survive from a start with parallel spins.", "Band gap (revPBE+D3): 5.31 eV, indirect, from the zone-boundary point k = (0, 0, 0.5) to Γ. The least direct gap is 5.54 eV, at a point near k = (0, 0, 0.26). Here k is in the reciprocal axes of the conventional cell."]}, "run_times": {"this_calculation": ["revPBE+D3 single point, 2 runs (6 atoms): 3 s (72 k-points, spin-polarised) and 3 s (280 k-points) on 4 vCPUs.", "revPBE+D3 relaxation (6 atoms, 72 k-points, 6 steps): 10 s on 4 vCPUs (Intel Xeon).", "revPBE+D3 single point with band energies, 3 runs (6 atoms, 72 k-points): from 2 s (bands at 15 k-points) to 5 s (bands at 96 k-points) on 4 vCPUs (Intel Xeon), summing to 9 s.", "s-dftd3, D3 dispersion energies at several volumes (6 atoms): 1 s on 4 vCPUs (AMD EPYC).", "Together these used 1.7 vCPU-minutes."]}}